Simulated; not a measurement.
{"material": "amorphous Si₉₀Zr₁₀ oxynitride with 67% N", "family": "silicate glasses and oxynitrides", "design": {"base": "Si", "second": "Zr", "second_percent": 10, "third": null, "third_percent": 0, "fourth": null, "fourth_percent": 0, "nitrogen": 67}, "nominal_atomic_percent": {"N": 40.18, "O": 19.79, "Si": 36.03, "Zr": 4.0}, "method": "One cell of this glass, which learned potentials quenched from the melt and DFT then relaxed. One cell's values scatter about the glass's. Springs kept the hot anions from pairing. So fast a quench leaves more disorder than a real glass has, and the composition may really crystallise or unmix. VASP then calculated the cells in r²SCAN+rVV10 at one k-point, without spin. A cell counts as relaxed if no force is over 0.15 eV/Å. A learned potential proposes how the ions follow a strain or a field, and directions in which it slides are pinned. That can leave one cell's modulus a fifth too high. The moduli are Voigt's averages, an upper bound. Neighbours are counted within 1.32 times the cation's usual distance to its three nearest anions, and their means are over the cations. The mean bond length averages each kind of bond's median. The formation energy is from the elements' crystals and molecules, whose runs had their own cutoff and k-meshes, with no correction. The electrons' responses are plain r²SCAN's. The spectrum is of independent electrons on a finer mesh, with the empty bands raised by HSE06's shift. Tauc's line is fitted where α is 30,000 to 200,000 per cm, and no gap is given where it ends well below the cells' lowest transitions. The index is at 633 nm, from ε∞ in a finite field, with that spectrum's dispersion.", "check_against_measurements": {"summary": "Against measurements on dense films and bulk glasses of oxides and oxynitrides, this method's mean error, and its root-mean-square error in a change, were: density 1% low and 5% (45 cases); Young's modulus 18% low and 21% (29 cases); index 1% high and 3% (34 cases); dielectric constant κ 3% low and 37% (76 cases); Tauc gap 13% low and 23% (31 cases, and 1 with no value). Over amorphous materials of all sorts, they were 1% high and 2% for 50 bond lengths, and 1% high and 13% for 53 coordination numbers. No formation energy or thermal conductivity was compared.", "properties": {"density": {"bar": "met", "least_change_taken_as_resolved": "12%"}, "Young's modulus": {"bar": "missed, with an error in a change of 21% (23% among films), against a bar of 11% and 64% for predicting no change", "least_change_taken_as_resolved": "26%"}, "refractive index": {"bar": "missed, with an error in a change of 4.1% among films, against a bar of 3.5% and 19% for predicting no change", "least_change_taken_as_resolved": "7%"}, "dielectric constant κ": {"bar": "missed, with an error in a change of 37% (45% among films), against a bar of 15% and 90% for predicting no change", "least_change_taken_as_resolved": "45%"}, "Tauc gap": {"bar": "missed, with an error in a change of 23%, against a bar of 9% and 39% for predicting no change", "least_change_taken_as_resolved": "26%"}, "mean bond length": {"bar": "missed, with an error in a change of 2.7% among films, against a bar of 2% and 22% for predicting no change", "least_change_taken_as_resolved": "4%"}, "mean coordination number": {"bar": "missed, with an error in a change of 13% (15% among films), against a bar of 10% and 69% for predicting no change", "least_change_taken_as_resolved": "17%"}}}, "atoms_in_the_cell": {"N": 40, "O": 20, "Si": 36, "Zr": 4}, "density_g_per_cm3": 3.118, "youngs_modulus_gpa": 174.652, "mean_coordination": 4.2, "mean_bond_length_angstrom": 1.783, "formation_energy_ev_per_atom": -1.669, "static_dielectric_constant": 8.72, "refractive_index": 1.953, "tauc_gap_ev": 3.101, "bulk_modulus_gpa": 116.708, "shear_modulus_gpa": 69.828, "electronic_dielectric_constant": 3.688, "hse06_gap_between_levels_at_gamma_ev": 3.713, "failures": [], "structure_from_the_learned_potential": {"cubic_cell_side_angstrom": 10.644, "positions_angstrom": {"N": [[7.762, 4.761, 5.801], [3.56, 1.279, 6.287], [0.467, 2.797, 9.55], [6.259, 5.145, 9.537], [8.329, 7.74, 6.053], [9.339, 7.054, 2.51], [2.664, 6.482, 0.438], [4.259, 9.845, 8.172], [7.583, 0.053, 0.24], [8.374, 2.656, 7.363], [8.69, 5.784, 8.113], [7.747, 6.792, 0.369], [10.641, 8.598, 4.763], [1.787, 9.769, 6.707], [9.93, 9.043, 0.424], [1.402, 5.215, 8.942], [0.486, 1.749, 7.293], [6.366, 0.624, 7.071], [3.92, 3.93, 10.042], [7.744, 8.767, 8.636], [4.014, 5.962, 3.96], [6.334, 6.786, 7.105], [2.556, 3.415, 7.754], [5.15, 7.43, 9.707], [6.918, 6.474, 3.955], [2.906, 8.665, 4.332], [8.043, 4.16, 3.183], [9.241, 10.365, 6.731], [10.561, 1.098, 0.962], [8.071, 10.179, 4.434], [2.083, 8.48, 9.442], [5.262, 5.875, 1.58], [10.038, 1.621, 5.011], [5.315, 3.245, 7.541], [6.514, 2.312, 9.485], [9.278, 3.63, 0.742], [9.705, 0.342, 9.24], [10.401, 6.738, 10.472], [7.254, 1.891, 4.752], [5.278, 10.023, 5.255]], "O": [[10.334, 8.521, 8.345], [9.723, 5.896, 4.506], [5.655, 3.965, 4.56], [6.749, 2.596, 1.398], [4.22, 9.043, 0.514], [2.446, 0.118, 1.142], [1.904, 0.414, 9.099], [10.465, 4.245, 6.974], [3.946, 5.775, 7.991], [3.814, 3.496, 2.813], [1.941, 6.974, 5.79], [3.277, 3.73, 5.402], [1.385, 6.654, 3.31], [4.416, 10.575, 2.811], [5.204, 8.224, 3.106], [1.051, 4.605, 0.902], [1.512, 0.766, 3.515], [5.067, 0.69, 0.335], [1.681, 2.588, 1.536], [8.758, 1.621, 2.572]], "Si": [[1.179, 5.823, 10.483], [4.153, 4.248, 4.175], [0.886, 3.641, 8.083], [5.412, 6.619, 3.1], [5.41, 3.609, 9.276], [0.509, 1.222, 8.922], [2.987, 4.689, 8.751], [10.534, 7.132, 3.785], [4.412, 9.376, 3.934], [1.341, 1.022, 1.93], [3.416, 7.796, 10.36], [9.234, 7.535, 0.908], [0.336, 8.286, 9.815], [7.205, 6.439, 5.627], [8.465, 5.813, 3.412], [9.358, 0.056, 0.26], [0.258, 2.942, 0.601], [6.745, 0.305, 5.325], [1.587, 8.583, 5.56], [6.736, 2.158, 7.749], [4.002, 10.49, 1.271], [8.717, 1.148, 4.099], [7.2, 3.605, 4.617], [9.18, 9.707, 8.269], [9.566, 1.495, 6.636], [5.414, 6.272, 8.381], [9.088, 9.179, 5.441], [4.696, 0.088, 6.751], [6.594, 1.413, 0.298], [7.937, 7.339, 7.679], [3.774, 2.888, 6.74], [6.084, 6.348, 0.226], [2.51, 9.774, 8.296], [2.685, 6.94, 4.298], [8.249, 3.034, 1.942], [8.851, 4.383, 7.038]], "Zr": [[1.518, 0.953, 5.534], [8.532, 5.129, 10.019], [5.98, 9.528, 9.496], [3.235, 4.514, 1.25]]}}, "structure_relaxed_by_dft": {"cubic_cell_side_angstrom": 10.632, "positions_angstrom": {"N": [[7.759, 4.757, 5.794], [3.57, 1.267, 6.286], [0.463, 2.794, 9.539], [6.266, 5.154, 9.529], [8.318, 7.742, 6.047], [9.343, 7.041, 2.513], [2.648, 6.477, 0.462], [4.247, 9.821, 8.166], [7.573, 0.052, 0.246], [8.366, 2.653, 7.346], [8.679, 5.777, 8.11], [7.723, 6.82, 0.374], [0.001, 8.583, 4.751], [1.779, 9.781, 6.695], [9.919, 9.038, 0.424], [1.398, 5.205, 8.941], [0.486, 1.757, 7.286], [6.364, 0.618, 7.055], [3.927, 3.94, 10.027], [7.716, 8.767, 8.628], [4.029, 5.952, 3.991], [6.331, 6.775, 7.097], [2.557, 3.417, 7.74], [5.124, 7.421, 9.695], [6.91, 6.461, 3.945], [2.912, 8.651, 4.33], [8.038, 4.15, 3.186], [9.229, 10.351, 6.722], [10.552, 1.105, 0.959], [8.073, 10.166, 4.415], [2.069, 8.464, 9.431], [5.249, 5.85, 1.581], [10.038, 1.607, 4.998], [5.312, 3.234, 7.534], [6.517, 2.307, 9.472], [9.248, 3.631, 0.727], [9.692, 0.339, 9.231], [10.364, 6.723, 10.457], [7.261, 1.886, 4.736], [5.28, 9.998, 5.247]], "O": [[10.299, 8.5, 8.332], [9.721, 5.879, 4.512], [5.64, 3.943, 4.579], [6.723, 2.595, 1.405], [4.215, 9.031, 0.518], [2.444, 0.113, 1.138], [1.907, 0.417, 9.092], [10.46, 4.244, 6.956], [3.936, 5.779, 7.976], [3.812, 3.494, 2.808], [1.945, 6.976, 5.803], [3.247, 3.69, 5.378], [1.398, 6.622, 3.32], [4.429, 10.57, 2.804], [5.186, 8.208, 3.079], [1.024, 4.602, 0.908], [1.51, 0.743, 3.506], [5.057, 0.694, 0.325], [1.689, 2.591, 1.529], [8.749, 1.62, 2.553]], "Si": [[1.171, 5.821, 10.477], [4.144, 4.237, 4.179], [0.887, 3.628, 8.065], [5.407, 6.605, 3.094], [5.416, 3.612, 9.264], [0.507, 1.22, 8.916], [2.981, 4.69, 8.736], [10.535, 7.111, 3.786], [4.41, 9.362, 3.923], [1.339, 1.023, 1.92], [3.398, 7.783, 10.355], [9.215, 7.539, 0.917], [0.326, 8.273, 9.8], [7.199, 6.435, 5.618], [8.463, 5.8, 3.41], [9.348, 0.06, 0.265], [0.25, 2.951, 0.596], [6.742, 0.302, 5.308], [1.589, 8.587, 5.552], [6.734, 2.153, 7.735], [4.0, 10.483, 1.268], [8.715, 1.145, 4.079], [7.191, 3.602, 4.621], [9.152, 9.7, 8.26], [9.556, 1.49, 6.625], [5.405, 6.272, 8.371], [9.086, 9.169, 5.427], [4.697, 0.073, 6.746], [6.59, 1.416, 0.295], [7.93, 7.341, 7.674], [3.773, 2.878, 6.733], [6.072, 6.35, 0.234], [2.499, 9.759, 8.284], [2.693, 6.927, 4.31], [8.229, 3.036, 1.935], [8.846, 4.379, 7.028]], "Zr": [[1.533, 0.986, 5.523], [8.547, 5.16, 10.016], [5.953, 9.529, 9.497], [3.214, 4.484, 1.238]]}}, "run_times": ["melt and quench on the learned potential PET-MAD-S 1.6 (with VASP's single points, to correct its pressure), 6 runs (100 to 102 atoms): 6,198 to 8,900 s each on 4 vCPUs (AMD EPYC).", "r²SCAN+rVV10 relaxation in VASP, 6 runs (100 to 102 atoms): 254 to 564 s each on 16 vCPUs (AMD EPYC).", "r²SCAN response to a field in VASP, 4 runs (100 atoms): 1,291 to 2,004 s each on 16 vCPUs (AMD EPYC).", "r²SCAN+rVV10 force constants in VASP, 4 runs (100 atoms): 477 to 931 s each on 16 vCPUs (AMD EPYC).", "r²SCAN+rVV10 elastic constants in VASP, 6 runs (100 to 102 atoms): 573 to 1,103 s each on 16 vCPUs (AMD EPYC, Intel Xeon).", "HSE06 levels in VASP, 4 runs (100 atoms): 105 to 241 s each on 16 vCPUs (AMD EPYC, Intel Xeon).", "r²SCAN optical spectrum in VASP, 4 runs (100 atoms): 412 to 751 s each on 16 vCPUs (AMD EPYC, Intel Xeon)."]}